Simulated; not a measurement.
{"formula": "BaU2S5", "space_group": "I4/mcm", "property": "magnetic ground state among collinear orders", "method": {"name": "r²SCAN", "program": "dft", "known_error": "On compounds of Ce, Yb and the actinides in our tests, it told rightly whether a magnet has a net moment or is an antiferromagnet in 29 of 41, and gave moments to 30 of 43 that have no magnetic order. Its competing phases and elements may have used any of our builds. Put on one zero, their energies agreed within 0.13 meV per atom in nine of ten, but about one magnetic run in fifty ended in another state."}, "notes": ["The moments are spins alone, and a site's is that within a sphere whose radius is about 0.4 of its atom's shortest bond.", "A label such as S1 counts that element's sites, in the structure's order.", "A partly filled 5f shell has several states in r²SCAN, and a calculation can end in one that is up to 0.1 eV per atom above the lowest, with another gap and another ranking of the magnetic orders.", "The moments on uranium are the spins alone, without the orbital moment, which opposes the spin and is usually as large or larger. The real moments on uranium, and their order, may be quite different, or they may vanish.", "r²SCAN puts the filled 5f levels of uranium too high and the empty ones too low, so the real gap may be much wider than r²SCAN's."], "caution": "Some of these results are doubtful; see the notes after them.", "values": {"magnetic_order": "ferromagnetic", "kind_of_order_is_decided_in_this_method": false, "net_moment_μB_per_formula_unit": 4.0, "magnetisation_T": 0.24, "site_moments_μB": {"U": 1.9, "S1": -0.04, "S2": -0.07}, "list_of_orders": [{"order": "parallel spins", "energy_meV_per_magnetic_atom": 0}, {"order": "spins opposed in none of the U–U pairs at 3.47 Å, none at 4.02 Å, none at 5.68 Å, none at 5.72 Å and all at 7.04 Å", "energy_meV_per_magnetic_atom": 0.6}, {"order": "spins opposed in half of the U–U pairs at 3.47 Å, none at 4.02 Å, none at 5.68 Å, all at 5.72 Å and half at 7.04 Å", "energy_meV_per_magnetic_atom": 4.8}, {"order": "spins opposed in all of the U–U pairs at 3.47 Å, none at 4.02 Å, none at 5.68 Å, none at 5.72 Å and half at 7.04 Å", "energy_meV_per_magnetic_atom": 5.8}, {"order": "spins opposed in all of the U–U pairs at 3.47 Å, half at 4.02 Å, all at 5.68 Å, all at 5.72 Å and all at 7.04 Å", "energy_meV_per_magnetic_atom": 7.9}]}, "structure": {"cell": {"a": 7.598, "c": 13.565}, "sites": [["Ba", "4a", 0, 0, 0.25], ["U", "8h", 0.1615, 0.6615, 0], ["S", "4c", 0, 0, 0], ["S", "16l", 0.147, 0.647, 0.3727]], "relaxed_in": "r²SCAN", "starting_structure": "a guess, made by putting other elements into another crystal's structure, and relaxing or resizing it with learned potentials"}, "ground_state": {"method": "r²SCAN", "program": "dft", "energy_above_hull_meV_per_atom": null}, "notes_on_the_results": {"notes": ["By their coarse meshes of k-points, the list's energies can be several meV off.", "The magnetic order is undecided, since the lowest states are too close to rank with confidence. One of them has opposed spins and no net moment, and the values are for another. The pairs that S bridges at over 140° are U–S–U at 5.70 Å (180°).", "This is the lowest state found from 13 collinear starts. The list's distances and energies, per U, are from rougher runs with fewer k-points, on the structure relaxed from parallel spins. With the full k-points, and relaxed only where that promised a gain, the best other state lies 0.6 meV per U higher. The gap depends on the order: in r²SCAN and on the same k-points, another state, with opposed spins and no net moment, has a gap that is 0.08 eV wider. The list leaves out further states, from +6.0 up.", "In its magnetic order, a distortion shifts atoms by up to 0.01 Å, which is averaged out in the structure that is given.", "The f electrons can settle in several states here, and a plain start needn't reach the lowest. So after a first relaxation and search of the magnetic orders, the DFT code searched for it, on coarse settings and with no symmetry imposed. The r²SCAN structure and order were then found again, starting from that search's orbitals, which may have less symmetry than the structure that is given. A lower state may still exist, as in a larger cell. The starts and orders that this record tells of are the second search's. Each search of the orbitals was also tried with a negligible U, of 10⁻⁶ eV, which can change where it ends. The crystal isn't compared with competing phases, since their orbitals weren't searched in that way. Even so, it lies at least about 17 meV per atom above another structure of this formula, a measured one (COD 1562719) in space group P2_1/c. The ground state wasn't run with spin–orbit coupling, since such a run can't be started from chosen orbitals here."]}}